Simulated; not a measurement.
{"formula": "NiPdCu4", "space_group": "P4/mmm", "property": "Bader charges", "method": {"name": "r²SCAN, with Bader's analysis of the density", "program": "our DFT code", "known_error": "In our tests on over 100 crystals, our DFT code's and VASP's mean charges of an element differed by 0.01 e in the median, and by about 0.3 e at most, in perchlorates, where our DFT code's match a calculation with all the electrons."}, "notes": ["Sites are numbered by element in the order of the structure's list, and are given only where an element's atoms differ by 0.05 e or more.", "A Bader charge is not an oxidation state: in a salt it's usually smaller, and in an alloy it also counts how the atoms share the space.", "Our own script averages the atoms' charges, and gives any maximum of the density on a bond between two like atoms of a non-metal or metalloid to those atoms.", "Electrons between the atoms, as in an electride, count as an atom's unless the density has a maximum there."], "structure": {"cell": {"a": 2.843, "c": 8.797}, "sites": [["Ni", "1a", 0, 0, 0], ["Pd", "1d", 0.5, 0.5, 0.5], ["Cu", "2g", 0, 0, 0.3137], ["Cu", "2h", 0.5, 0.5, 0.1551]], "relaxed_in": "r²SCAN", "starting_structure": "a calculated one from the Alexandria database"}, "values": {"mean_charges_e": {"Ni": -0.05, "Pd": -0.29, "Cu": 0.08}, "charges_of_unlike_sites_e": {"Cu1": 0.14, "Cu2": 0.03}, "mean_basin_volumes_Å3": {"Ni": 11.2, "Pd": 15.5, "Cu": 11.1}}, "ground_state": {"method": "r²SCAN", "program": "our DFT code", "energy_above_hull_meV_per_atom": 60, "magnetic_order": "none"}, "run_times": {"this_property": ["Our DFT code, r²SCAN single point with Bader charges (6 atoms, 1,152 k-points): 22 s on 4 vCPUs (AMD EPYC)."]}}